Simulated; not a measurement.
{"title": "Selective deposition: MoO₂Cl₂ [dichlorodioxomolybdenum] on a layer of the inhibitor SiMe₂(tBu)(NMe₂) [(tert-butyl)(dimethylamino)dimethylsilane] on amorphous SiO₂ with 4.1 OH per nm²", "layer": {"each_molecule_binds_by": "SiMe₂(tBu)(NMe₂) + H* → SiC₆H₁₅* + C₂H₇N", "molecules_in_the_full_cell": 3, "molecules_per_nm2": 2.1, "note": "The layer is taken as given here, whether or not it would form and last at a process's temperature."}, "notation": "A star marks what is bound to the surface, and an inhibitor's group is written as its formula in square brackets.", "series": [{"series": "Selective deposition: MoO₂Cl₂ [dichlorodioxomolybdenum] on a layer of SiMe₂(tBu)(NMe₂) [(tert-butyl)(dimethylamino)dimethylsilane] on each surface", "what_changes": "the surface"}, {"series": "Selective deposition: each precursor on a layer of SiMe₂(tBu)(NMe₂) [(tert-butyl)(dimethylamino)dimethylsilane] on amorphous SiO₂ with 4.1 OH per nm²", "what_changes": "the precursor"}, {"series": "Selective deposition: MoO₂Cl₂ [dichlorodioxomolybdenum] on a layer of each inhibitor on amorphous SiO₂ with 4.1 OH per nm²", "what_changes": "the inhibitor"}], "method": {"slab": "The slab was cut from a glass that the learned potential PET-MAD-S 1.6 quenched from the melt, and that r²SCAN+rVV10 relaxed to zero stress. Its lower part is held, and the cut bonds there are capped with H or OH. That potential chose which silanols to condense, and annealed the top, and r²SCAN+rVV10 then chose among several forms. Learned potentials proposed the layer's packing. For this record DFT relaxed all but the 34 held atoms of the slab's 164 (Si₃₂C₁₈H₅₄O₆₀), in a periodic cell of 12.05 by 12.04 Å at 91° (1.45 nm²) that is 27.5 Å high. Those atoms and that height are the full layer's.", "dft": "Plane-wave PAW DFT, with a cutoff of 540 eV (around which the plane waves fade out), the Γ point alone, Gaussian smearing of 0.01 eV and a dipole correction. Each gas is one molecule in a box, at the same cutoff. Structures were converged on r²SCAN+rVV10's own forces, to 0.05 eV/Å, or at worst 0.1, unless a doubt says otherwise, by our optimiser, in which a learned potential only chooses the next point. Each energy is then a single point with a search for lower electronic states, magnetic ones included. The values in HSE06-D3(BJ), optB88-vdW, rev-vdW-DF2 and ωB97M-V are such single points on r²SCAN+rVV10's structures, and not those methods' own minima or saddles.", "search": "The structures were proposed by the potential PET-MAD (PET-MAD-S 1.6, learned from r²SCAN without spin), with D3(BJ) added. For binding, the whole precursor was dropped on the layer from up to 32 starts, and the lowest were briefly annealed with the layer. A reaction's own start counts as bound too, unless the potential's way in to it has a hump that would hinder it. A lower start behind such a hump is noted, or listed as a reaction if it binds by over 1.8 eV. Each search's energies count from the lowest, in DFT, of a few forms of the layer alone, among them any lower one that it had itself made. These reactions were searched, unless a note says otherwise: up to three sorts with the face itself, at the roomiest places that the layer leaves, and the likeliest of a few sorts of attack on the inhibitor. For each, the precursor was lowered into the layer from up to 32 starts, held with its bonds half made, and annealed. The lowest structures were climbed to saddles, or scanned along those bonds. Where the top was low, the precursor was also drawn back out by stages, to look for a higher point on its way in. DFT then converged the best path's top and its products, but didn't follow the path between them. A saddle has a negative curvature in DFT along the reacting bonds, and may have soft unstable motions besides. Where none was reached, the top is a structure that springs held, without the springs' energy, which can lie above or below the true saddle. Where the way in has a top too, the values are for the one whose free energy at 500 K is estimated to be higher, and each rate takes whichever is higher by its own method and temperature. A second learned potential also annealed some of the best structures, and its structure is used where DFT found that clearly lower. A lower pose or path, or another reaction altogether, may exist.", "warnings": "The optimiser's points go through the program's interface for dynamics, which can warn of a trajectory's energy whenever the search jumps to an unrelated structure. A real change of electronic state at a given structure shows against its single point, and is then listed as a doubt.", "states": "All of these are r²SCAN+rVV10's, unless a key names another method. An atom's number is its place in the cell, and a bonded neighbour is any atom within about 1.3 times the sum of the covalent radii, which at a saddle can be a mere contact. Energies count from the surface before the step, with any arriving gas far away. A slab's gap and edges are those of the whole thin slab at its k-points, surface states and underside included, so they aren't the material's own. The dipole is the whole cell's, and is positive where its positive end is on top. The room above a site is the mean distance to the inhibitors' nearest heavy atom from points 1.5, 3 and 4.5 Å above it, each counted up to 6 Å. Positions are those of the precursor and the atoms that hold it, with the vacuum along +z.", "rates": "Rates are by transition-state theory, from each named method's energies on r²SCAN+rVV10's structures, with a value for each temperature. The spread is the range of the methods' logarithms. rev-vdW-DF2 and optB88-vdW are close kin, so their agreement shows little. Gases are ideal, with their translation, rigid rotation, symmetry number and spin. Calculated vibrations are r²SCAN+rVV10's harmonic ones, of the whole molecule and of the surface's light atoms that it engages. A small imaginary one counts as real, and any under 50 cm⁻¹ is raised to that. Estimated vibrations come from a rule of ours, which turns a gas's rigid motions into soft vibrations and is fitted to calculated ones, so their prefactors are only typical ones. On 919 calculated states, most of them outside that fit, it misses the free energy's thermal part by 12% on average (about 13-fold in a rate at 280 °C), and by far more with bulky ligands, so it's shifted to match a like calculated state where there is one. Every site is taken to cover 0.2 nm², to match the calculated one, to ignore its neighbours and to trap each molecule that strikes it while it's empty. Desorption follows from that by detailed balance. “At once” marks a constant over kT/h, about 10¹³ s⁻¹, where this theory fails and no spread is given. A reaction's rate is how fast an unreacted site is converted for good, if that were its only reaction. A product can fall back until its by-product leaves, or until a further step uses it up, which is assumed to take a second. Only the time that a site spends unreacted is counted, so a rate can exceed that step's. The rate includes the wait for a molecule, so it can't exceed the collisions, and methods that all reach that limit may still differ on the barrier. Tunnelling, other conformers and a weakly bound molecule's free gliding are left out, so the spread isn't the whole error. These are single steps on an ideal face, and not rates of growth."}, "known_errors": ["This method's transition states missed our check against measurements: r²SCAN+rVV10 put 18 of 19, mostly of small molecules on silicon and metals, lower against the gas than experiments do, and was off by 0.38 eV on average (76% of their mean size, or 3.7 decades in a rate at 250 °C), and rev-vdW-DF2 by 0.30 eV (59%). A second check judged r²SCAN+rVV10's mean errors by pass marks that we fixed beforehand. Its measurements are mostly of small molecules, and its desorptions mostly of weakly bound ones, near 200 K. The 55 free-energy barriers to desorption from metals were 22% off, mostly too high, which passes, but is no better than guessing one value for all (rev-vdW-DF2 was 30% off, mostly too low, and misses). Without Au and Ag r²SCAN+rVV10's error is 32%, which would miss. The 31 on bare oxides and graphite were 18% off, which passes (rev-vdW-DF2 was 29% off, and misses). The 20 prefactors of desorption were 1.5 decades off, mostly too high, which only just passes, but is no better than guessing one value for all. The 16 free-energy barriers to a first reaction on metals were 26% off, mostly too low, which misses (rev-vdW-DF2 was 26% off, mostly too low, and misses). The 14 free-energy barriers to a layer's decomposition on metals were 51% off, mostly too high, which misses, and is no better than guessing one value for all (rev-vdW-DF2 was 50% off, and misses). The worst was four times too high, in a perfect layer that left its fragments no free site, and 3 more layers gave no value. The 10 chances that a precursor reacts at a collision were 4.2 decades off, too high in 8, which misses, and is no better than guessing one value for all (rev-vdW-DF2 was 4.0 decades off, too high in 8, and misses). About half of those references are our estimates from the dose that saturates a face, whereas the calculation is for its best site. The 12 chances that H₂ or CH₄ reacts at a collision with a metal were 1.6 decades off, too high in 12, which passes (rev-vdW-DF2 was 1.0 decades off, too high in 10, and passes). The 43 full layers' densities were 27% off, which misses. On metals the outcome was right for 42 of 43 molecules that react on heating, and 18 of 27 that leave whole, which misses. Another 5 of its slowest cases hadn't ended. No rate was checked for a precursor of Mo, Ru or Hf, on a native oxide, or for any precursor on a layer.", "The layer is one packing in a small periodic cell, on an ideal slab, and a missing molecule repeats in every cell. A real layer has a range of gaps, and boundaries and dirt, and can spread aside to make room. A co-reactant can also change it, as by hydrolysing a silane's remaining ligands. So these numbers don't say whether a real film grows. No barrier in a layer has been checked against a measurement.", "Forty cases on layers were searched again, from another seed and with twice the effort. In r²SCAN+rVV10, 76 bound states moved by 0.06 eV on average (5% of the binding), and three were lower by 0.2 to 0.9 eV. 126 reactions' tops moved by 0.15 eV (13% of their mean distance from the gas's level): 12 were lower by 0.2 to 1.3 eV, and 14 higher by 0.2 to 1.0. So the fastest rate at 250 °C moved over a hundredfold on 17 of 75 faces. Both searches share their potentials and their rules for sites, and can miss the same path.", "Outside the rates, energies are electronic ones, extrapolated to no smearing, with no zero-point, thermal or entropy terms and no spin–orbit coupling. They hold for this slab and coverage, and the slab's size wasn't varied for this case.", "These are calculated steps on ideal slabs, and no forecast of whether or where a film grows, even where the methods agree. A rule that we built on such steps called 22 of 50 published cases of selective deposition rightly (44%), where always saying “no selectivity” gets 25.", "The SiO₂ slab isn't in its lowest form. The values here count from the slab as it was prepared, unless they say otherwise."], "doubts": ["This is one patch of 1.5 nm² of one glass, whose sites differ from each other and from other patches'. It has strained small rings, and hollows about 5 Å deep."], "on_the_full_layer": {"the_layer_alone": {"room_above_the_roomiest_site_Å": 4.0, "gap_eV": {"r²SCAN+rVV10": 4.88, "HSE06-D3(BJ)": 5.75}, "band_edges_from_the_vacuum_eV": {"r²SCAN+rVV10": {"highest_filled": -6.37, "lowest_empty": -1.49}, "HSE06-D3(BJ)": {"highest_filled": -6.97, "lowest_empty": -1.22}}, "dipole_e_Å": -0.16}, "binding": {"value": {"quantity": "adsorption energy of the whole precursor, which is negative where it binds", "eV": {"r²SCAN+rVV10": -0.62, "HSE06-D3(BJ)": -0.75, "optB88-vdW": -0.78, "rev-vdW-DF2": -0.52}, "agreement": "The slab's 4 methods with dispersion agree on the sign, and span 0.26 eV, or 42% of r²SCAN+rVV10's value."}, "held_by": "no bond or hydrogen bond, going by distances", "shortest_distances_Å": {"its Mo to the face's O": 3.32}, "height_of_its_Mo_above_the_undisturbed_layer's_highest_heavy_atom_Å": -1.0, "bader_charge_of_the_bound_molecule_e": -0.01}, "reactions": [{"sort": "exchange of its Cl with the face's O–H", "equation": "O–H* + MoO₂Cl₂ → O–MoO₂Cl* + HCl", "outcome": "DFT converged a saddle, which in the learned potential leads from the whole precursor to the products. On the way in between the inhibitors, the potential found no hump that lay above both its own top of the reaction and a level 1.1 eV under the gas.", "values": [{"quantity": "energy of the saddle, from the layer and the gas apart", "eV": {"r²SCAN+rVV10": 0.3, "HSE06-D3(BJ)": 0.33, "optB88-vdW": 0.21, "rev-vdW-DF2": 0.48}, "agreement": "The slab's 4 methods with dispersion agree on the sign, and span 0.27 eV, or 90% of r²SCAN+rVV10's value."}, {"quantity": "barrier, from the bound precursor to the saddle", "eV": {"r²SCAN+rVV10": 0.92, "HSE06-D3(BJ)": 1.08, "optB88-vdW": 0.99, "rev-vdW-DF2": 1.0}, "agreement": "The slab's 4 methods with dispersion span 0.16 eV, or 17% of r²SCAN+rVV10's value."}, {"quantity": "reaction energy with all the products on the surface, from the layer and the gas apart", "eV": {"r²SCAN+rVV10": -0.16, "HSE06-D3(BJ)": -0.18, "optB88-vdW": -0.25, "rev-vdW-DF2": 0.05}, "agreement": "The slab's 4 methods with dispersion disagree on the sign, and span 0.30 eV, or 188% of r²SCAN+rVV10's value."}, {"quantity": "reaction energy with its last product in the gas, from the layer and the gas apart", "eV": {"r²SCAN+rVV10": 0.18, "HSE06-D3(BJ)": 0.11, "optB88-vdW": 0.1, "rev-vdW-DF2": 0.3}, "agreement": "The slab's 4 methods with dispersion agree on the sign, and span 0.20 eV, or 111% of r²SCAN+rVV10's value."}], "states": [{"state": "the reaction's top", "energy_eV": 0.3, "lengths_Å": {"H98–Cl169": 1.5, "Mo165–O97": 2.06, "O97–H98": 1.27, "Mo165–Cl169": 2.76}, "height_of_its_Mo_above_the_undisturbed_layer's_highest_heavy_atom_Å": -1.9, "bonded_neighbours_Å": {"O97": "Si79 1.66, Mo165 2.06", "H98": "Cl169 1.50", "Mo165": "O166 1.67, O167 1.68, O97 2.06, Cl168 2.26, Cl169 2.76", "Cl169": "H98 1.50, Mo165 2.76"}, "bader_charges_e": {"O97": -1.4, "H98": 0.52, "Mo165": 2.55, "Cl169": -0.56}, "gap_eV": {"r²SCAN+rVV10": 2.24, "HSE06-D3(BJ)": 3.2}, "dipole_e_Å": -0.56}, {"state": "the products on the surface", "energy_eV": -0.16, "lengths_Å": {"H98–Cl169": 1.3, "Mo165–O97": 1.92, "O97–H98": 3.04, "Mo165–Cl169": 3.21}, "height_of_its_Mo_above_the_undisturbed_layer's_highest_heavy_atom_Å": -2.0, "bonded_neighbours_Å": {"O97": "Si79 1.62, Mo165 1.92", "H98": "Cl169 1.30", "Mo165": "O166 1.68, O167 1.68, O97 1.92, Cl168 2.27", "Cl169": "H98 1.30"}, "bader_charges_e": {"O97": -1.39, "H98": 0.36, "Mo165": 2.58, "Cl169": -0.35}, "gap_eV": {"r²SCAN+rVV10": 2.74, "HSE06-D3(BJ)": 3.65}, "dipole_e_Å": -0.61}, {"state": "the surface without what leaves", "energy_eV": 0.18, "lengths_Å": {"Mo165–O97": 1.9}, "height_of_its_Mo_above_the_undisturbed_layer's_highest_heavy_atom_Å": -2.0, "bonded_neighbours_Å": {"O97": "Si79 1.64, Mo165 1.90", "Mo165": "O166 1.68, O167 1.68, O97 1.90, Cl168 2.26"}, "bader_charges_e": {"O97": -1.37, "Mo165": 2.58}, "gap_eV": {"r²SCAN+rVV10": 2.52, "HSE06-D3(BJ)": 3.41}, "dipole_e_Å": -0.47}], "positions_Å": {"the reaction's top": "Si79 11.24 6.61 14.92; O97 11.57 5.66 16.23; H98 10.66 5.78 17.11; Mo165 12.86 6.51 17.60; O166 13.21 5.34 18.73; O167 14.22 6.56 16.62; Cl168 12.94 8.51 18.66; Cl169 10.22 6.39 18.40"}}, {"sort": "an attack across the Si–O bond that anchors the inhibitor", "equation": "O–[C₆H₁₅Si]* + MoO₂Cl₂ → O–MoOCl₂(O[C₆H₁₅Si])*", "outcome": "DFT converged a saddle. On the way in between the inhibitors, the potential found no hump that lay above both its own top of the reaction and a level 1.1 eV under the gas.", "doubts": ["Some of these results are doubtful; see the notes after them."], "values": [{"quantity": "energy of the saddle, from the layer and the gas apart", "eV": {"r²SCAN+rVV10": 1.41, "HSE06-D3(BJ)": 1.48, "optB88-vdW": 1.31, "rev-vdW-DF2": 1.57}, "agreement": "The slab's 4 methods with dispersion agree on the sign, and span 0.26 eV, or 18% of r²SCAN+rVV10's value."}, {"quantity": "barrier, from the bound precursor to the saddle", "eV": {"r²SCAN+rVV10": 2.03, "HSE06-D3(BJ)": 2.23, "optB88-vdW": 2.09, "rev-vdW-DF2": 2.09}, "agreement": "The slab's 4 methods with dispersion span 0.20 eV, or 10% of r²SCAN+rVV10's value."}, {"quantity": "reaction energy with all the products on the surface, from the layer and the gas apart", "eV": {"r²SCAN+rVV10": 0.19, "HSE06-D3(BJ)": 0.29, "optB88-vdW": 0.15, "rev-vdW-DF2": 0.42}, "agreement": "The slab's 4 methods with dispersion agree on the sign, and span 0.27 eV, or 142% of r²SCAN+rVV10's value."}], "states": [{"state": "the reaction's top", "energy_eV": 1.41, "lengths_Å": {"Si121–O166": 2.1, "Mo165–O96": 3.17, "Si121–O96": 1.92}, "height_of_its_Mo_above_the_undisturbed_layer's_highest_heavy_atom_Å": -1.5, "bonded_neighbours_Å": {"O96": "Si74 1.62, Si121 1.92", "Si121": "C122 1.86, C126 1.88, C131 1.95, O96 1.92, O166 2.10", "Mo165": "O167 1.66, O166 1.73, O94 2.27, Cl168 2.26, Cl169 2.33", "O166": "Mo165 1.73, Si121 2.10"}, "bader_charges_e": {"O96": -1.6, "Si121": 2.95, "Mo165": 2.52, "O166": -0.94}, "gap_eV": {"r²SCAN+rVV10": 1.24, "HSE06-D3(BJ)": 2.06}, "dipole_e_Å": -0.24}, {"state": "the products on the surface", "energy_eV": 0.19, "lengths_Å": {"Si121–O166": 1.67, "Mo165–O96": 1.91, "Si121–O96": 3.23}, "height_of_its_Mo_above_the_undisturbed_layer's_highest_heavy_atom_Å": -2.2, "bonded_neighbours_Å": {"O96": "Si74 1.61, Mo165 1.91", "Si121": "O166 1.67, C122 1.86, C126 1.87, C131 1.89", "Mo165": "O167 1.72, O166 1.90, O96 1.91, O94 2.24, Cl168 2.24, Cl169 2.30", "O166": "Si121 1.67, Mo165 1.90"}, "bader_charges_e": {"O96": -1.37, "Si121": 3.01, "Mo165": 2.68, "O166": -1.33}, "gap_eV": {"r²SCAN+rVV10": 1.2, "HSE06-D3(BJ)": 2.02}, "dipole_e_Å": -0.46}], "notes_on_the_results": {"doubts": ["Its saddle wasn't followed down to the reactants and the products."]}}], "rates": {"celsius": [250, 400, 550], "gas_pressure_Pa": 10, "log10_collisions_with_a_site_per_second": [4.2, 4.2, 4.1], "the_whole_molecule": {"vibrations": "estimated", "entropy_of_adsorption_J_per_mol_K_at_400_C_and_1_bar": -163, "desorption": {"log10_prefactor_per_second_at_400_C": 16.4, "arrhenius_activation_energy_eV_at_400_C": {"r²SCAN+rVV10": 0.47, "optB88-vdW": 0.63, "HSE06-D3(BJ)": 0.6}, "log10_rate_constant_per_second": {"r²SCAN+rVV10": [11.8, 12.9, "at once"], "rev-vdW-DF2": [12.8, "at once", "at once"], "optB88-vdW": [10.3, 11.7, 12.5], "HSE06-D3(BJ)": [10.6, 11.9, 12.7], "spread": [2.5, null, null]}}, "log10_share_of_sites_taken_if_it_did_not_react": {"r²SCAN+rVV10": [-7.6, -8.7, -9.4], "rev-vdW-DF2": [-8.6, -9.5, -10.0], "optB88-vdW": [-6.1, -7.5, -8.4], "HSE06-D3(BJ)": [-6.4, -7.8, -8.6], "spread": [2.5, 2.0, 1.6]}}, "reactions": [{"equation": "O–H* + MoO₂Cl₂ → O–MoO₂Cl* + HCl", "vibrations": "calculated and estimated", "over_its_transition_state_from_the_bound_molecule": {"log10_prefactor_per_second_at_400_C": 12.3, "arrhenius_activation_energy_eV_at_400_C": {"r²SCAN+rVV10": 0.79, "rev-vdW-DF2": 0.86, "optB88-vdW": 0.86, "HSE06-D3(BJ)": 0.95}, "log10_rate_constant_per_second": {"r²SCAN+rVV10": [4.7, 6.4, 7.5], "rev-vdW-DF2": [4.0, 5.8, 7.0], "optB88-vdW": [4.0, 5.8, 7.0], "HSE06-D3(BJ)": [3.1, 5.2, 6.5], "spread": [1.6, 1.2, 1.0]}}, "log10_reverse_rate_constant_per_second": {"r²SCAN+rVV10": [8.3, 9.4, 10.1], "rev-vdW-DF2": [8.7, 9.7, 10.3], "optB88-vdW": [8.3, 9.4, 10.1], "HSE06-D3(BJ)": [7.9, 9.0, 9.8], "spread": [0.8, 0.7, 0.5]}, "desorption_of_its_by_product": {"log10_prefactor_per_second_at_400_C": 15.2, "arrhenius_activation_energy_eV_at_400_C": {"r²SCAN+rVV10": 0.32, "optB88-vdW": 0.32}, "log10_rate_constant_per_second": {"r²SCAN+rVV10": [12.0, 12.7, 13.2], "rev-vdW-DF2": [13.0, "at once", "at once"], "optB88-vdW": [12.0, 12.7, 13.2], "HSE06-D3(BJ)": [12.6, "at once", "at once"], "spread": [1.0, null, null]}}, "log10_chance_that_a_colliding_molecule_reacts_before_it_leaves": {"r²SCAN+rVV10": [-7.1, -6.5, -6.1], "rev-vdW-DF2": [-8.8, -7.8, -7.1], "optB88-vdW": [-6.3, -5.9, -5.5], "HSE06-D3(BJ)": [-7.4, -6.8, -6.3], "spread": [2.5, 1.9, 1.6]}, "log10_rate_per_site_per_second_if_it_were_the_only_reaction": {"r²SCAN+rVV10": [-2.9, -2.4, -1.9], "rev-vdW-DF2": [-4.6, -3.7, -3.0], "optB88-vdW": [-2.1, -1.7, -1.4], "HSE06-D3(BJ)": [-3.2, -2.6, -2.1], "spread": [2.5, 2.0, 1.6]}}, {"equation": "O–[C₆H₁₅Si]* + MoO₂Cl₂ → O–MoOCl₂(O[C₆H₁₅Si])*, where the inhibitor's group is in square brackets", "note": "By r²SCAN+rVV10 at 250 °C its product mostly falls back, so its rate rests on the assumed further step, and would be higher if that is quicker.", "vibrations": "estimated", "over_its_transition_state_from_the_bound_molecule": {"log10_prefactor_per_second_at_400_C": 12.3, "log10_rate_constant_per_second": {"r²SCAN+rVV10": [-6.5, -2.3, 0.4], "rev-vdW-DF2": [-7.1, -2.8, 0.0], "optB88-vdW": [-7.0, -2.7, 0.0], "HSE06-D3(BJ)": [-8.4, -3.8, -0.9], "spread": [1.9, 1.5, 1.3]}}, "log10_rate_per_site_per_second_if_it_were_the_only_reaction": {"r²SCAN+rVV10": [-15.1, -14.7, -14.5], "rev-vdW-DF2": [-17.3, -16.4, -15.9], "optB88-vdW": [-14.7, -14.4, -14.2], "HSE06-D3(BJ)": [-16.1, -15.5, -15.1], "spread": [2.6, 2.0, 1.7]}}]}}, "on_the_layer_with_one_molecule_missing": {"the_layer_alone": {"room_above_the_roomiest_site_Å": 4.5, "gap_eV": {"r²SCAN+rVV10": 4.8, "HSE06-D3(BJ)": 5.66}, "band_edges_from_the_vacuum_eV": {"r²SCAN+rVV10": {"highest_filled": -6.42, "lowest_empty": -1.62}, "HSE06-D3(BJ)": {"highest_filled": -7.03, "lowest_empty": -1.37}}, "dipole_e_Å": -0.25}, "binding": {"value": {"quantity": "adsorption energy of the whole precursor, which is negative where it binds", "eV": {"r²SCAN+rVV10": -0.71, "HSE06-D3(BJ)": -0.84, "optB88-vdW": -0.84, "rev-vdW-DF2": -0.56, "ωB97M-V": -0.76}, "agreement": "The slab's 5 methods with dispersion agree on the sign, and span 0.28 eV, or 39% of r²SCAN+rVV10's value."}, "held_by": "no bond or hydrogen bond, going by distances", "shortest_distances_Å": {"its Mo to the face's O": 2.92}, "height_of_its_Mo_above_the_undisturbed_layer's_highest_heavy_atom_Å": -1.8, "bader_charge_of_the_bound_molecule_e": -0.01}, "reactions": [{"sort": "exchange of its Cl with the face's O–H", "equation": "O–H* + MoO₂Cl₂ → O–MoO₂Cl* + HCl", "outcome": "DFT converged a saddle, which in the learned potential leads from the whole precursor to the products. On the way in between the inhibitors, the potential found no hump that lay above both its own top of the reaction and a level 1.1 eV under the gas.", "values": [{"quantity": "energy of the saddle, from the layer and the gas apart", "eV": {"r²SCAN+rVV10": 0.05, "HSE06-D3(BJ)": 0.0, "optB88-vdW": -0.01, "rev-vdW-DF2": 0.24, "ωB97M-V": 0.11}, "agreement": "The slab's 5 methods with dispersion lie on both sides of zero, and span 0.25 eV, about a value near zero."}, {"quantity": "barrier, from the bound precursor to the saddle", "eV": {"r²SCAN+rVV10": 0.76, "HSE06-D3(BJ)": 0.84, "optB88-vdW": 0.83, "rev-vdW-DF2": 0.81, "ωB97M-V": 0.87}, "agreement": "The slab's 5 methods with dispersion span 0.11 eV, or 14% of r²SCAN+rVV10's value."}, {"quantity": "reaction energy with all the products on the surface, from the layer and the gas apart", "eV": {"r²SCAN+rVV10": -0.25, "HSE06-D3(BJ)": -0.38, "optB88-vdW": -0.4, "rev-vdW-DF2": -0.13, "ωB97M-V": -0.29}, "agreement": "The slab's 5 methods with dispersion agree on the sign, and span 0.27 eV, or 108% of r²SCAN+rVV10's value."}, {"quantity": "reaction energy with its last product in the gas, from the layer and the gas apart", "eV": {"r²SCAN+rVV10": 0.1, "HSE06-D3(BJ)": 0.0, "optB88-vdW": 0.02, "rev-vdW-DF2": 0.21, "ωB97M-V": 0.03}, "agreement": "The slab's 5 methods with dispersion span 0.21 eV, or 210% of r²SCAN+rVV10's value."}], "states": [{"state": "the reaction's top", "energy_eV": 0.05, "lengths_Å": {"H94–Cl148": 1.48, "Mo144–O93": 2.11, "O93–H94": 1.26, "Mo144–O90": 2.26, "Mo144–Cl148": 3.02}, "height_of_its_Mo_above_the_undisturbed_layer's_highest_heavy_atom_Å": -3.0, "bonded_neighbours_Å": {"O90": "H91 0.98, Si69 1.66, Mo144 2.26", "O93": "Si72 1.64, Mo144 2.11", "H94": "Cl148 1.48", "Mo144": "O145 1.68, O146 1.68, O93 2.11, O90 2.26, Cl147 2.26", "Cl148": "H94 1.48"}, "bader_charges_e": {"O90": -1.45, "O93": -1.46, "H94": 0.52, "Mo144": 2.6, "Cl148": -0.59}, "gap_eV": {"r²SCAN+rVV10": 2.09, "HSE06-D3(BJ)": 3.06}, "dipole_e_Å": -0.63}, {"state": "the products on the surface", "energy_eV": -0.25, "lengths_Å": {"H94–Cl148": 1.3, "Mo144–O93": 1.92, "O93–H94": 3.35, "Mo144–O90": 2.37, "Mo144–Cl148": 3.95}, "height_of_its_Mo_above_the_undisturbed_layer's_highest_heavy_atom_Å": -3.0, "bonded_neighbours_Å": {"O90": "H91 0.98, Si69 1.64, Mo144 2.37", "O93": "Si72 1.63, Mo144 1.92", "H94": "Cl148 1.30", "Mo144": "O145 1.68, O146 1.70, O93 1.92, O90 2.37, Cl147 2.26", "Cl148": "H94 1.30"}, "bader_charges_e": {"O90": -1.46, "O93": -1.4, "H94": 0.35, "Mo144": 2.63, "Cl148": -0.36}, "gap_eV": {"r²SCAN+rVV10": 2.3, "HSE06-D3(BJ)": 3.25}, "dipole_e_Å": -0.59}, {"state": "the surface without what leaves", "energy_eV": 0.1, "lengths_Å": {"Mo144–O93": 1.93, "Mo144–O90": 2.39}, "height_of_its_Mo_above_the_undisturbed_layer's_highest_heavy_atom_Å": -3.0, "bonded_neighbours_Å": {"O90": "H91 0.98, Si69 1.64, Mo144 2.39", "O93": "Si72 1.63, Mo144 1.93", "Mo144": "O145 1.69, O146 1.69, O93 1.93, O90 2.39, Cl147 2.27"}, "bader_charges_e": {"O90": -1.46, "O93": -1.41, "Mo144": 2.62}, "gap_eV": {"r²SCAN+rVV10": 2.51, "HSE06-D3(BJ)": 3.47}, "dipole_e_Å": -0.54}], "positions_Å": {"the reaction's top": "Si69 5.89 11.27 14.30; Si72 8.33 6.38 14.72; O90 7.08 10.15 14.64; H91 7.63 9.92 13.86; O93 7.39 7.55 15.36; H94 6.18 7.51 15.72; Mo144 7.73 9.23 16.59; O145 9.26 9.79 16.21; O146 6.90 10.56 17.21; Cl147 8.17 7.98 18.42; Cl148 4.99 7.97 16.49"}}, {"sort": "an attack across the Si–O bond that anchors the inhibitor", "equation": "O–[C₆H₁₅Si]* + MoO₂Cl₂ → O–MoOCl₂(O[C₆H₁₅Si])*"}], "rates": {"celsius": [250, 400, 550], "gas_pressure_Pa": 10, "log10_collisions_with_a_site_per_second": [4.2, 4.2, 4.1], "the_whole_molecule": {"vibrations": "estimated", "entropy_of_adsorption_J_per_mol_K_at_400_C_and_1_bar": -163, "desorption": {"log10_prefactor_per_second_at_400_C": 16.4, "arrhenius_activation_energy_eV_at_400_C": {"r²SCAN+rVV10": 0.56, "optB88-vdW": 0.69, "HSE06-D3(BJ)": 0.69, "ωB97M-V": 0.61}, "log10_rate_constant_per_second": {"r²SCAN+rVV10": [11.0, 12.2, 13.0], "rev-vdW-DF2": [12.4, "at once", "at once"], "optB88-vdW": [9.7, 11.2, 12.2], "HSE06-D3(BJ)": [9.7, 11.2, 12.2], "ωB97M-V": [10.5, 11.9, 12.7], "spread": [2.7, null, null]}}, "log10_share_of_sites_taken_if_it_did_not_react": {"r²SCAN+rVV10": [-6.7, -8.0, -8.8], "rev-vdW-DF2": [-8.1, -9.1, -9.7], "optB88-vdW": [-5.5, -7.1, -8.1], "HSE06-D3(BJ)": [-5.5, -7.1, -8.0], "ωB97M-V": [-6.3, -7.7, -8.5], "spread": [2.6, 2.0, 1.7]}}, "reactions": [{"equation": "O–H* + MoO₂Cl₂ → O–MoO₂Cl* + HCl", "vibrations": "calculated and estimated", "over_its_transition_state_from_the_bound_molecule": {"log10_prefactor_per_second_at_400_C": 11.5, "arrhenius_activation_energy_eV_at_400_C": {"r²SCAN+rVV10": 0.62, "rev-vdW-DF2": 0.67, "optB88-vdW": 0.69, "HSE06-D3(BJ)": 0.7, "ωB97M-V": 0.73}, "log10_rate_constant_per_second": {"r²SCAN+rVV10": [5.5, 6.8, 7.7], "rev-vdW-DF2": [5.1, 6.5, 7.4], "optB88-vdW": [4.9, 6.3, 7.3], "HSE06-D3(BJ)": [4.7, 6.2, 7.2], "ωB97M-V": [4.5, 6.0, 7.0], "spread": [1.0, 0.8, 0.7]}}, "log10_reverse_rate_constant_per_second": {"r²SCAN+rVV10": [9.9, 10.6, 11.1], "rev-vdW-DF2": [9.2, 10.1, 10.7], "optB88-vdW": [9.0, 9.9, 10.6], "HSE06-D3(BJ)": [9.1, 10.0, 10.6], "ωB97M-V": [8.9, 9.8, 10.5], "spread": [1.0, 0.8, 0.6]}, "desorption_of_its_by_product": {"log10_rate_constant_per_second": {"r²SCAN+rVV10": [12.7, "at once", "at once"], "rev-vdW-DF2": [12.9, "at once", "at once"], "optB88-vdW": [12.1, 12.9, "at once"], "HSE06-D3(BJ)": [12.5, "at once", "at once"], "ωB97M-V": [13.0, "at once", "at once"], "spread": [0.9, null, null]}}, "log10_chance_that_a_colliding_molecule_reacts_before_it_leaves": {"r²SCAN+rVV10": [-5.5, -5.4, -5.3], "rev-vdW-DF2": [-7.3, -6.8, -6.4], "optB88-vdW": [-4.9, -4.9, -4.9], "HSE06-D3(BJ)": [-5.0, -5.0, -5.0], "ωB97M-V": [-6.0, -5.8, -5.6], "spread": [2.4, 1.9, 1.5]}, "log10_rate_per_site_per_second_if_it_were_the_only_reaction": {"r²SCAN+rVV10": [-1.3, -1.2, -1.2], "rev-vdW-DF2": [-3.1, -2.6, -2.3], "optB88-vdW": [-0.6, -0.7, -0.8], "HSE06-D3(BJ)": [-0.8, -0.8, -0.8], "ωB97M-V": [-1.8, -1.7, -1.5], "spread": [2.5, 1.9, 1.5]}}, {"equation": "O–[C₆H₁₅Si]* + MoO₂Cl₂ → O–MoOCl₂(O[C₆H₁₅Si])*, where the inhibitor's group is in square brackets", "note": "By r²SCAN+rVV10 at 400 °C its product mostly falls back, so its rate rests on the assumed further step, and would be higher if that is quicker.", "vibrations": "estimated", "over_its_transition_state_from_the_bound_molecule": {"log10_prefactor_per_second_at_400_C": 11.5, "log10_rate_constant_per_second": {"r²SCAN+rVV10": [-3.2, 0.1, 2.2], "rev-vdW-DF2": [-2.7, 0.5, 2.5], "optB88-vdW": [-3.0, 0.2, 2.3], "HSE06-D3(BJ)": [-4.8, -1.2, 1.1], "ωB97M-V": [-4.2, -0.7, 1.5], "spread": [2.1, 1.7, 1.4]}}, "log10_rate_per_site_per_second_if_it_were_the_only_reaction": {"r²SCAN+rVV10": [-9.9, -9.5, -10.3], "rev-vdW-DF2": [-10.9, -10.6, -11.3], "optB88-vdW": [-8.6, -8.8, -9.8], "HSE06-D3(BJ)": [-10.3, -9.2, -10.0], "ωB97M-V": [-10.5, -10.4, -11.0], "spread": [2.3, 1.8, 1.5]}}]}}, "run_times": ["annealing of the layer with the learned potential PET-MAD and D3(BJ), 2 runs (143 to 164 atoms): 530 to 582 s each on 16 vCPUs (AMD EPYC).", "search for the precursor's poses on the layer with the learned potential PET-MAD and D3(BJ), 2 runs (148 to 169 atoms): 628 to 905 s each on 16 vCPUs (AMD EPYC, Intel Xeon).", "search for the precursor's reaction in the layer with the learned potential PET-MAD and D3(BJ), 4 runs (148 to 169 atoms): 1,653 to 3,529 s each on 16 vCPUs (AMD EPYC, Intel Xeon).", "r²SCAN+rVV10 relaxation of a molecule in the DFT code, with the learned potential PET-MAD choosing the steps, 2 runs (2 to 5 atoms): 15 to 22 s each on 8 vCPUs (AMD EPYC).", "r²SCAN+rVV10 single point of a molecule in the DFT code, with a search for lower electronic states, 2 runs (2 to 5 atoms): 16 to 33 s each on 8 vCPUs (AMD EPYC).", "r²SCAN+rVV10 relaxation, with the learned potential PET-MAD choosing the steps, 18 runs (143 to 169 atoms): 25 to 269 s each on 16 vCPUs (AMD EPYC, Intel Xeon).", "anneals by molecular dynamics, and relaxations with a learned potential, and not DFT, 8 runs (148 to 169 atoms): 34 to 236 s each on one shared H100.", "r²SCAN+rVV10 single point, with a search for lower electronic states, 14 runs (143 to 169 atoms): 89 to 428 s each on 16 vCPUs (AMD EPYC, Intel Xeon).", "r²SCAN+rVV10 search for a saddle in the DFT code, with the learned potential PET-MAD choosing the steps, 5 runs (148 to 169 atoms): 74 to 687 s each on 16 vCPUs (AMD EPYC, Intel Xeon).", "rev-vdW-DF2 single point, with a search for lower electronic states, 2 runs (143 to 164 atoms): 43 to 47 s each on 16 vCPUs (AMD EPYC).", "optB88-vdW single point, with a search for lower electronic states, 2 runs (143 to 164 atoms): 47 to 105 s each on 16 vCPUs (AMD EPYC).", "HSE06-D3(BJ) single point, with a search for lower electronic states, 2 runs (143 to 164 atoms): 444 to 620 s each on 16 vCPUs (AMD EPYC, Intel Xeon).", "rev-vdW-DF2 single point of a molecule in the DFT code, with a search for lower electronic states, 2 runs (2 to 5 atoms): 15 to 16 s each on 8 vCPUs (AMD EPYC).", "optB88-vdW single point of a molecule in the DFT code, with a search for lower electronic states, 2 runs (2 to 5 atoms): 11 to 15 s each on 8 vCPUs (AMD EPYC).", "HSE06-D3(BJ) single point of a molecule in the DFT code, with a search for lower electronic states, 2 runs (2 to 5 atoms): 14 to 23 s each on 8 vCPUs (AMD EPYC).", "rev-vdW-DF2 single points on 6 structures in the DFT code, with a search for lower electronic states, 2 runs (148 to 169 atoms): 254 to 264 s each on 16 vCPUs (AMD EPYC).", "optB88-vdW single points on 6 structures in the DFT code, with a search for lower electronic states, 2 runs (148 to 169 atoms): 533 to 574 s each on 16 vCPUs (Intel Xeon).", "HSE06-D3(BJ) single points on 6 structures in the DFT code, with a search for lower electronic states, 2 runs (148 to 169 atoms): 1,105 to 1,300 s each on 16 vCPUs (AMD EPYC).", "r²SCAN+rVV10 force constants by finite differences in the DFT code, 4 runs (143 to 169 atoms): 301 to 679 s each on 16 vCPUs (AMD EPYC).", "r²SCAN+rVV10 force constants by finite differences in the DFT code (5 atoms): 143 s on 8 vCPUs (AMD EPYC).", "ωB97M-V single point, with a search for lower electronic states (143 atoms): 1,139 s on 16 vCPUs (Intel Xeon).", "ωB97M-V single point of a molecule in the DFT code, with a search for lower electronic states, 2 runs (2 to 5 atoms): 35 to 38 s each on 8 vCPUs (AMD EPYC).", "ωB97M-V single points on 6 structures in the DFT code, with a search for lower electronic states (148 atoms): 4,610 s on 16 vCPUs (AMD EPYC)."]}